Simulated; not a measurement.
{"molecule": "Ir(OH)2", "what": "The cross section and rate for the ionisation of dihydroxoiridium by electrons, with its polarisability, in the gas", "formula": "H2IrO2", "ligands": {"OH": "hydroxo"}, "about": "Each species is calculated as one molecule in vacuum, in its lowest form found. Molecules are chosen to fill series, and some have never been made.", "series": ["The ions of M(OH)2, in the gas", "The ions of Ir(OH)X, in the gas", "The ions of IrX2, in the gas", "The ions of IrOₙ(OH)2, in the gas", "The ions of IrF₂₋ₙ(OH)ₙ, in the gas", "The ions of IrCl₂₋ₙ(OH)ₙ, in the gas", "The ions of Ir(OH)ₙ, in the gas"], "method": {"structure": "The lowest form found of the neutral, a doublet, from starts that the learned potential OrbMol-v2 proposed. It was relaxed in ωB97X-D3(BJ), in PySCF.", "cross_section": "The binary-encounter-Bethe (BEB) model of Kim and Rudd (Phys. Rev. A 50, 3954), a formula with no fitted constant, on the binding and kinetic energies of Hartree–Fock orbitals from PySCF 2.15.1. Those are in def2-TZVP. The level with the largest share (98%) of the orbital that ωB97X-D3(BJ)'s ion lacks is moved to ωB97M-V's vertical ionisation energy, as is any that lies above that, and the others keep Hartree–Fock's energies, which are often too deep. The rates depend strongly on those levels, so they're rougher than the peak. It's the total over all the ions that a collision gives, but leaves out excitation followed by autoionisation. Orbitals of like energies are listed together. Atoms beyond Ne have that basis uncontracted, and SBKJC core potentials, after Huo and Kim (Chem. Phys. Lett. 319, 576). Ionisation from those cores is left out.", "on_G₀W₀'s_levels": "The same sum, on ωB97X-D3(BJ)'s orbitals in that basis, with their binding energies from PySCF's G₀W₀ (density-fitted, by analytic continuation), and with no level moved. Each estimates a band of the photoelectron spectrum, without spin–orbit coupling, though beyond about 20 eV a real band often breaks up into satellites. Levels that DFT puts deeper than 40 eV only keep DFT's energies, and are marked so. A level's make-up is Löwdin's, in the free atoms' orbitals. Each spin has levels of its own, which only roughly stand for the ion's multiplets.", "dipole_and_polarisability": "ωB97M-V without its VV10 term, in PySCF, with all electrons in x2c-TZVPPall and diffuse functions. The polarisability is the electronic part alone, from the dipole in small static fields."}, "checks_against_measurements": ["On 1 measured peak cross section of a transition metal's compound, BEB on Hartree–Fock's levels is off by 0.30 Å² (2.0%), but that is too few to judge. BEB on G₀W₀'s levels is off by 9.7%.", "The rates, and the cross sections away from the peak, aren't checked.", "On 23 measured first photoelectron bands of transition metals' compounds (mostly closed shells), G₀W₀ is off by a mean of 0.25 eV (2.6%) and at most 0.7 eV, which passes the limit of 5% that was set beforehand. Their deeper levels aren't checked.", "On 16 measured polarisabilities (of hydrides, halides, three metallocenes and OsO4), ωB97M-V is off by a mean of 0.31 Å³ (3.6%), which passes the limit of 6% that was set beforehand, as do its trends. It had no case like this one, so this counts as unchecked."], "doubts": ["Some of these results are doubtful; see the notes after them."], "vertical_ionisation_energy_eV": {"ωB97M-V": 9.07, "PBE0-D3(BJ)": 9.01, "r²SCAN-D4": 9.03, "B2GP-PLYP-D3(BJ)": 9.03, "CCSD(T)": 9.07}, "Hartree–Fock_orbitals_[binding_eV,kinetic_eV,electrons]": [[10.2, 37.6, 1], [10.3, 45.7, 1, "moved to the ionisation energy"], [11.4, 64.4, 1], [11.7, 70.5, 1], [11.9, 59.8, 1], [12.3, 61.8, 1], [12.7, 60.4, 1], [13.5, 59.2, 2], [13.9, 58.2, 1], [14.2, 63.5, 1], [15.5, 55.7, 2], [15.8, 54.6, 1], [17.2, 57.3, 1], [18.1, 56.0, 2], [20.6, 52.2, 2], [35.4, 75.9, 2], [36.3, 72.6, 2], [66.0, 61.2, 1], [68.0, 60.4, 4], [70.3, 60.0, 1], [115.7, 45.9, 2], [559.6, 794.4, 4]], "BEB_cross_section_Å²": {"10 eV": 0.0615, "12 eV": 0.333, "15 eV": 1.19, "20 eV": 2.97, "30 eV": 5.69, "50 eV": 8.07, "70 eV": 8.78, "100 eV": 8.85, "200 eV": 7.47, "500 eV": 4.63, "1000 eV": 2.87}, "its_peak": {"eV": 86, "Å²": 8.9}, "BEB_rate_coefficient_for_Maxwellian_electrons_m³_per_s": {"kT = 2 eV": {"value": 2e-16, "with_the_methods'_highest_and_lowest_ionisation_energies": [2e-16, 2.1e-16]}, "kT = 3 eV": {"value": 1.7e-15, "with_the_methods'_highest_and_lowest_ionisation_energies": [1.7e-15, 1.7e-15]}, "kT = 5 eV": {"value": 1.1e-14, "with_the_methods'_highest_and_lowest_ionisation_energies": [1.1e-14, 1.1e-14]}, "kT = 10 eV": {"value": 5.8e-14, "with_the_methods'_highest_and_lowest_ionisation_energies": [5.8e-14, 5.8e-14]}}, "on_G₀W₀'s_levels": {"G₀W₀_levels_[binding_eV,kinetic_eV,electrons,make-up]": [[9.0, 43.7, 1, "57% Ir 5d, 38% Ir 6s"], [9.2, 36.8, 1, "50% Ir 6s, 41% Ir 5d"], [9.3, 57.7, 2, "95% Ir 5d"], [9.5, 68.5, 1, "75% Ir 5d"], [9.8, 59.7, 2, "95% Ir 5d"], [12.5, 61.0, 3, "98% O 2p"], [12.9, 65.2, 1, "98% O 2p"], [13.9, 55.1, 2, "68% O 2p, 32% Ir 5d"], [14.2, 58.5, 1, "75% O 2p"], [14.9, 58.2, 1, "63% O 2p, 33% Ir 5d"], [17.0, 59.1, 2, "78% O 2p"], [19.0, 53.7, 2, "64% O 2p"], [31.2, 76.0, 3, "77% O 2s"], [31.7, 73.9, 1, "72% O 2s"], [59.9, 61.0, 4, "100% Ir 5p", "DFT's"], [61.5, 60.4, 2, "97% Ir 5p", "DFT's"], [103.7, 46.9, 2, "99% Ir 5s", "DFT's"], [524.0, 793.9, 4, "100% O 1s", "DFT's"]], "BEB_cross_section_Å²": {"10 eV": 0.237, "12 eV": 1.03, "15 eV": 2.42, "20 eV": 4.72, "30 eV": 7.8, "50 eV": 10.3, "70 eV": 11.0, "100 eV": 10.9, "200 eV": 8.95, "500 eV": 5.45, "1000 eV": 3.35}, "its_peak": {"eV": 79, "Å²": 11.0}, "BEB_rate_coefficient_for_Maxwellian_electrons_m³_per_s": {"kT = 2 eV": 4.8e-16, "kT = 3 eV": 3.3e-15, "kT = 5 eV": 1.8e-14, "kT = 10 eV": 8.3e-14}, "agreement": "Its first level, at 9.01 eV, is 1% below ωB97M-V's vertical ionisation energy without its spin–orbit shift. Its peak is 24% above that on Hartree–Fock's levels, and its rate at kT = 3 eV is 99% above theirs."}, "in_ωB97M-V": {"dipole_moment_D": 0.03, "mean_polarisability_Å³": 7.26}, "atoms_in_ωB97X-D3(BJ)_Å": "Ir 0.000 0.000 0.000; O 0.468 0.269 -1.746; H 0.759 -0.413 -2.359; O -0.490 -0.273 1.740; H -0.803 0.406 2.345", "notes_on_the_results": {"doubts": ["The quartet of Ir(OH)2 lies too close to its doublet to be sure of its spin.", "In ωB97M-V, Ir(OH)2 is a mixture of spins (⟨S²⟩ is 0.94, against 0.75 for a pure doublet), and no energy is corrected for that.", "In the reference determinant of B2GP-PLYP-D3(BJ), Ir(OH)2⁺ at the neutral's structure is a mixture of spins (⟨S²⟩ is 2.16, against 2.00 for a pure triplet), which makes B2GP-PLYP-D3(BJ) less sure."]}, "run_times": ["ωB97X-D3(BJ) relaxations of a neutral species, with its vibrations, and its single points in four functionals and with spin–orbit coupling, and its ions at that structure, its Hartree–Fock orbitals and its dipole in small fields, in PySCF (5 atoms): 1,060 s on 4 vCPUs (Intel Xeon).", "ωB97X-D3(BJ) single points of a neutral and its cation, with the neutral's Hartree–Fock orbitals and G0W0 levels, in PySCF (5 atoms): 23 s on 4 vCPUs (AMD EPYC)."]}